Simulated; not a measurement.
{"title": "Infrared bands before and after a step. SiCl₂(g) + Cl* → SiCl₃*, at a surface Ge atom next to Si on Cl-covered Si(001)-2×1", "sort": "insertion in a surface bond", "process": "epitaxy on Si from the vapour, or its doping, pretreatment or contamination", "equation": "SiCl₂(g) + Cl* → SiCl₃*", "surface": "Cl-covered Si(001)-2×1: rows of dimers, eight to a cell. Each dangling bond bears Cl. The site is the two atoms of one dimer (Ge and Si), which each bear Cl. The step takes place at the first of those two atoms. In the equation, * marks a group on the surface.", "molecules": ["dichlorosilylene"], "series": [{"series": "insertion in a surface bond, as the site's atoms change (reaction: SiCl₂(g) + Cl* → SiCl₃*; crystal: Si; face: (001)-2×1; cover of the other sites: Cl)", "what_changes": "the site's atoms", "here": "at a surface Ge atom next to Si"}, {"series": "insertion in a surface bond, as the reaction changes (crystal: Si; face: (001)-2×1; cover of the other sites: Cl; at a surface Ge atom next to Si)", "what_changes": "the reaction", "here": "SiCl₂(g) + Cl* → SiCl₃*"}], "method": {"structures": "The slab has 7 atomic layers, and was built at the bulk's r²SCAN+rVV10 lattice constants. Its lowest two layers are held, as is the underside's ending of H. The top's reconstruction and cover were chosen, and weren't tested against others. A learned potential (or in a few steps a rule) proposed the step's product, and r²SCAN+rVV10 in our DFT code relaxed it and the surface before the step. Lower forms may exist. The periodic cell is 15.37 by 15.37 Å at 90°, with about 10 Å of vacuum along z. For this record each method relaxed all but the 64 held atoms again, in that same cell, by our quasi-Newton optimiser on VASP's forces, to 0.015 eV/Å unless a doubt says otherwise.", "dft": "Plane-wave PAW DFT in VASP 6.6.1, with a cutoff of 520 eV, the single k-point (0.25, 0.25), Gaussian smearing of 0.02 eV, a dipole correction, and no spin unless a note says so. A value is r²SCAN+rVV10's unless it names another method.", "vibrations": "Each method's force constants are from central differences of its forces, at ±0.03 Å, or ±0.015 Å for an H on C, N, O, F or another H. Only the atoms whose positions are listed move: the added and the reacting groups, some other groups whose bond to H the step stretches, shortens or turns, and some of the atoms that hold them. The others are held in place, and atoms that a translation of the slab relates share their constants.", "bands": "A band gathers nearby modes with one assignment, and gives their summed intensity and their mean wavenumber, weighted by the intensities of r²SCAN+rVV10's modes. Another method's modes, and those with every moving H replaced by D, are matched by overlap, and left out where that is poor. Modes under 300 cm⁻¹ aren't given, nor the slab's own, nor most that are dark because like groups move out of phase. A band's coupling is the kinetic energy that the held neighbours would have as free masses, as a share of its own. It's stated from 4%, where the band is less sure, and the band is left out from 8%, or from 30% for a ligand's own motion. Some that are given still lie among the slab's own phonons, and would mix with them.", "assignments": "Our code makes the assignments, by each bond's share of the potential energy and the bends' kinetic energies. Shares are rough for bends, and for bonds in a ring or a bridge, so a name with a share under half is unsure too. “On” lists a group's bonded neighbours, and a dash says nothing of a bond's order. Symmetric and antisymmetric compare a bridge's bonds to like atoms, and otherwise the like bonds of the atom that is named first. A skeletal bend changes the directions of the named atom's bonds to heavy atoms. Its share is scaled down above 1100 cm⁻¹, where such motion is mostly recoil. A force constant is the Cartesian one between the bond's two atoms, along the bond, and not a valence one.", "intensities": "An intensity is the usual double-harmonic one, per mole of cells, for only the named directions of the field. The normal one is from the slope of the whole cell's dipole, so it includes the slab's screening, and is that for a field in the vacuum. That slope is found from the forces in fields of ±0.1 V/Å. The in-plane one sums both directions, from PBEsol's Born charges by perturbation theory, with no dipole correction. These are rough on so few k-points, and what their sum misses zero by is taken off the slab's own heavy atoms. "}, "known_errors": ["Against 31 measured bands of groups on semiconductors, r²SCAN+rVV10's wavenumbers (with anharmonicity for stretches of H, and otherwise harmonic) are a median 0.6% off, or 12 cm⁻¹, with 12 too high. 30 are within 6%, and the worst is 7% off. Of 23 differences of 20 cm⁻¹ or more between like bands, 23 have the right sign, and their median error is 30%. That passed our marks, which were a median of 2.5%, nine in ten within 6%, four signs in five, and differences to 50%.", "Intensities weren't checked on surfaces. In 21 measured bands of 8 small gases, r²SCAN+rVV10's are a median 18% off, and lie between 0.7 and 1.6 times the measured ones, which are themselves unsure by 10 to 20%.", "On 10 structures, letting one more shell of atoms move moved the bands above 1200 cm⁻¹ by a median of under 0.1% (at most 0.9%), and moved or split the lower ones by a median 0.7% (at most 7.4%). The former's intensities of over 10 km/mol changed by a median of under 1% (at most 87%).", "On 10 structures, a cutoff of 800 eV with finer grids (or on a metal a finer k-mesh and semicore shells) moved the bands above 1200 cm⁻¹ by a median 0.4% (at most 0.9%), and moved or split the lower ones by a median 0.2% (at most 2.1%). The former's intensities of over 10 km/mol changed by a median 3% (at most 25%).", "Wavenumbers are unscaled, and are for this one structure at rest, with its periodic images moving in phase. Overtones, Fermi resonances, line widths, temperature, other conformers and sites, and coupling to groups that are held are all left out."], "before_the_step": {"moving_atoms": "GeCl", "modes_given": "1 of 6", "bands": [{"assignment": "Ge–Cl stretch of Cl on Ge", "at": "Cl159", "modes": 1, "harmonic_per_cm": {"r²SCAN+rVV10": 399, "rev-vdW-DF2": 383, "PBEsol": 392}, "normal_intensity_km_per_mol": {"r²SCAN+rVV10": 8.5, "rev-vdW-DF2": 7.6, "PBEsol": 7.6}, "in_plane_intensity_km_per_mol": {"PBEsol": 16}, "bond_Å": {"r²SCAN+rVV10": 2.167, "rev-vdW-DF2": 2.183, "PBEsol": 2.167}, "force_constant_eV_per_Å2": 12.6}], "agreement": "rev-vdW-DF2's wavenumbers lie a mean 4.0% below r²SCAN+rVV10's. PBEsol's wavenumbers lie a mean 1.8% below r²SCAN+rVV10's.", "positions_Å": "Ge11 8.42 7.69 13.73; Cl159 7.69 7.69 15.77"}, "after_the_step": {"moving_atoms": "GeSiCl₃", "modes_given": "4 of 15", "bands": [{"assignment": "antisymmetric Si–Cl stretch of Cl on Si", "at": "Cl159 Cl162 Cl163", "modes": 2, "harmonic_per_cm": {"r²SCAN+rVV10": 588, "rev-vdW-DF2": 566, "PBEsol": 578}, "range_per_cm": [581, 593], "by_field_per_cm": {"normal": 581, "in_plane": 589}, "normal_intensity_km_per_mol": {"r²SCAN+rVV10": 25, "rev-vdW-DF2": 24, "PBEsol": 23}, "in_plane_intensity_km_per_mol": {"PBEsol": 240}, "bond_Å": {"r²SCAN+rVV10": 2.032, "rev-vdW-DF2": 2.048, "PBEsol": 2.039}, "force_constant_eV_per_Å2": 15.6}, {"assignment": "symmetric Si–Cl stretch of Cl on Si", "at": "Cl159 Cl162", "share_percent": 71, "mixed_with": "Ge–Si stretch of Si on three Cl and Ge (19%)", "modes": 1, "harmonic_per_cm": {"r²SCAN+rVV10": 509, "rev-vdW-DF2": 490, "PBEsol": 498}, "normal_intensity_km_per_mol": {"r²SCAN+rVV10": 20, "rev-vdW-DF2": 17, "PBEsol": 18}, "in_plane_intensity_km_per_mol": {"PBEsol": 110}, "bond_Å": {"r²SCAN+rVV10": 2.036, "rev-vdW-DF2": 2.053, "PBEsol": 2.043}, "force_constant_eV_per_Å2": 15.2}, {"assignment": "Ge–Si stretch of Si on three Cl and Ge", "at": "Si161", "share_percent": 40, "mixed_with": "symmetric Si–Cl stretch of Cl on Si (31%); skeletal bend at Si on three Cl and Ge (20%)", "modes": 1, "harmonic_per_cm": {"r²SCAN+rVV10": 324, "rev-vdW-DF2": 310, "PBEsol": 312}, "normal_intensity_km_per_mol": {"r²SCAN+rVV10": 0.5, "rev-vdW-DF2": 0.2, "PBEsol": 0.4}, "in_plane_intensity_km_per_mol": {"PBEsol": 3.3}, "bond_Å": {"r²SCAN+rVV10": 2.391, "rev-vdW-DF2": 2.403, "PBEsol": 2.396}, "force_constant_eV_per_Å2": 8.3}], "agreement": "rev-vdW-DF2's wavenumbers lie a mean 3.9% below r²SCAN+rVV10's, and it agrees on the order of 2 of 2 pairs of bands 20 to 200 cm⁻¹ apart. PBEsol's wavenumbers lie a mean 2.5% below r²SCAN+rVV10's, and it agrees on the order of 2 of 2 pairs of bands 20 to 200 cm⁻¹ apart.", "positions_Å": "Ge11 8.43 7.70 13.85; Cl159 6.01 6.00 15.73; Si161 7.53 7.33 16.04; Cl162 8.93 6.47 17.23; Cl163 6.74 8.91 17.03"}, "run_times": ["r²SCAN+rVV10 relaxation in VASP, after a rough warm-up in PBEsol, 2 runs (160 to 163 atoms): 849 to 1,095 s each on 32 vCPUs (AMD EPYC, Intel Xeon).", "r²SCAN+rVV10 force constants and dipole derivatives by finite differences in VASP, after a rough warm-up in PBEsol, 3 runs (160 to 163 atoms): 4,484 to 14,891 s each on 32 vCPUs (AMD EPYC).", "r²SCAN+rVV10 forces in two fields along the normal in VASP, after a rough warm-up in PBEsol, 2 runs (160 to 163 atoms): 1,148 to 1,255 s each on 32 vCPUs (AMD EPYC).", "rev-vdW-DF2 relaxation in VASP, after a rough warm-up in PBEsol, 2 runs (160 to 163 atoms): 2,039 to 2,080 s each on 16 vCPUs (AMD EPYC).", "rev-vdW-DF2 force constants and dipole derivatives by finite differences in VASP, after a rough warm-up in PBEsol, 2 runs (160 to 163 atoms): 5,575 to 15,783 s each on 16 vCPUs (AMD EPYC).", "rev-vdW-DF2 forces in two fields along the normal in VASP, after a rough warm-up in PBEsol, 2 runs (160 to 163 atoms): 1,233 to 2,080 s each on 16 vCPUs (AMD EPYC).", "PBEsol relaxation in VASP, after a rough warm-up in PBEsol, 2 runs (160 to 163 atoms): 758 to 833 s each on 16 vCPUs (AMD EPYC).", "PBEsol force constants and dipole derivatives by finite differences in VASP, after a rough warm-up in PBEsol, 2 runs (160 to 163 atoms): 2,857 to 7,792 s each on 16 vCPUs (AMD EPYC).", "PBEsol Born charges by perturbation theory in VASP, after a rough warm-up in PBEsol, 2 runs (160 to 163 atoms): 6,690 to 10,865 s each on 16 vCPUs (AMD EPYC).", "PBEsol forces in two fields along the normal in VASP, after a rough warm-up in PBEsol, 2 runs (160 to 163 atoms): 815 to 1,059 s each on 16 vCPUs (AMD EPYC, Intel Xeon)."]}